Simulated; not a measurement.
{"formula": "Ni4Pt5", "space_group": "I4/mmm", "property": "orbital make-up of the electronic states", "method": {"name": "r²SCAN, with Löwdin's projections of the states", "program": "our DFT code", "known_error": "In our tests on 61 crystals, our DFT code and VASP agreed within 0.05 eV on a centre and 1 point on a share nine times in ten, but another choice of orbitals often changes a share by 10 to 60% of itself, and typically moves a centre by 0.1 eV, or by 0.3 for an early metal's d and 0.7 for a metal's p."}, "notes": ["Our DFT code projects the states on free atoms' orbitals, made orthogonal by Löwdin's method, and our own script averages over energy, so counts and shares are approximate.", "A shell's centre is the mean energy of the middle 80% of its filled states, over all its element's atoms, and its marks are the means around their 10% and 90% points. Its count includes its share of the bonds, so a formally empty shell has one too.", "Energies are from the Fermi level, and states are counted down to −12 eV. A shell may have gaps between its marks, so its centre is a mean and needn't be a level. Weight in a distant band can pull a mark far out, and the centre too.", "Densities of states are of both spins, and are converged to about 5%, except beside narrow peaks and in dips. Those at the Fermi level are averaged over about 0.1 eV, so beside a steep edge they take in its tail.", "The rest of the states lies in shells that aren't named, such as most elements' outer s, or in no orbital, as between the atoms. Most metals' empty p shells aren't projected on, so their neighbours' counts and shares take in part of that weight.", "These states are calculated without spin–orbit coupling, which would split Pt 5d.", "The remaining notes are on the crystal's structure and ground state.", "r²SCAN can give a metal moments that are too large, or that the real one lacks, and can choose the wrong order."], "values": {"filled_shells": {"Ni 3d": {"electrons_per_atom": 8.7, "centre_eV": -2.15, "lower_mark_eV": -4.4, "upper_mark_eV": -0.6}, "Pt 5d": {"electrons_per_atom": 9.0, "centre_eV": -3.67, "lower_mark_eV": -6.1, "upper_mark_eV": -0.9}}, "states_at_the_fermi_level_per_eV_per_atom": 1.19, "mean_states_per_eV_per_atom_in_ranges_from_the_fermi_level": {"−1.5 to 0 eV": 1.53, "−0.3 to 0 eV": 1.04, "0 to 0.3 eV": 1.22, "0 to 1.5 eV": 0.63}, "shares_at_the_fermi_level_percent": {"Ni 3d": 58, "Pt 5d": 35, "the rest": 6}, "states_at_the_fermi_level_per_eV_per_atom_of_its_element": {"Ni 3d": 1.55, "Pt 5d": 0.75}}, "structure": {"cell": {"a": 8.08, "c": 3.707}, "sites": [["Ni", "8h", 0.3325, 0.3325, 0], ["Pt", "2a", 0, 0, 0], ["Pt", "8i", 0.3255, 0, 0]], "relaxed_in": "r²SCAN", "starting_structure": "a calculated one from the Alexandria database"}, "ground_state": {"method": "r²SCAN", "program": "our DFT code", "energy_above_hull_meV_per_atom": 41, "magnetic_order": "ferromagnetic"}, "notes_on_the_results": {"notes": ["Within 1.5 eV of the Fermi level the density of states, per eV and atom and averaged over about 0.1 eV, is highest (2.04) at −1.30 eV. Within 1.5 eV of the Fermi level it is lowest (0.26) at +1.25 eV."]}, "run_times": {"this_property": ["Our DFT code, r²SCAN single point with density of states (9 atoms, 11×11×11 k-mesh, 19×19×19 k-mesh for the density of states, spin-polarised): 77 s on 16 vCPUs (AMD EPYC)."]}}